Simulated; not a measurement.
{"formula": "Ca2CdUS6", "space_group": "R3", "property": "band gap", "method": {"name": "HSE06, without phonons or spin–orbit coupling, but for the values that name the coupling", "program": "dft", "known_error": "In our three tests on gaps that end in an empty f level, HSE06 without spin–orbit coupling lay 0 to 1.1 eV above the measured optical gap."}, "notes": ["HSE06's band edges were sought on its k-mesh, at points where the ground state's bands lie at or near their edges, and where its own levels pointed to a narrower gap. So a place that symmetry doesn't fix is usually taken from those bands, and is only rough.", "The change that spin–orbit coupling makes to the gap is from HSE06 made self-consistent with it.", "Coordinates of k are in the reciprocal axes of the conventional cell."], "structure": {"cell": {"a": 6.858, "c": 17.942}, "sites": [["Ca", "3a", 0, 0, 0], ["Ca", "3a", 0, 0, 0.4895], ["Cd", "3a", 0, 0, 0.205], ["U", "3a", 0, 0, 0.6947], ["S", "9b", 0.0002, 0.385, 0.4385], ["S", "9b", 0.0532, 0.6923, 0.2731]], "relaxed_in": "r²SCAN+rVV10", "starting_structure": "a calculated one from the Alexandria database"}, "values": {"band_gap_eV": 2.2, "gap_type": "indirect", "valence_top_at": "near k = (0.55, −0.26, 0.16)", "conduction_bottom_at": "zone-boundary point k = (0, 0, 1.5)", "least_direct_gap_eV": 2.34, "least_direct_gap_at": "zone-boundary point k = (0.5, 0, 0.5)", "band_gap_with_spin_orbit_eV": 2.03, "least_direct_gap_with_spin_orbit_eV": 2.16}, "ground_state": {"method": "r²SCAN+rVV10", "program": "dft", "energy_above_hull_meV_per_atom": 119, "band_gap_eV": 1.3, "band_gap_with_spin_orbit_eV": 1.11, "magnetic_order": "none"}, "run_times": {"this_property": ["HSE06 single point with band energies, 2 runs (10 atoms): 53 s (16 k-points, bands at 5 k-points) and 61 s (4×4×4 k-mesh, bands at 2 k-points) on 16 vCPUs (Intel Xeon).", "HSE06+SOC single point with band energies (10 atoms, 16 k-points, bands at 5 k-points): 3.2 min on 16 vCPUs (Intel Xeon).", "Together these used 82 vCPU-minutes."]}}